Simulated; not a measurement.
{"formula": "CaMg2Cu2Si2", "space_group": "R-3m", "property": "orbital make-up of the electronic states", "method": {"name": "r²SCAN, with Löwdin's projections of the states", "program": "our DFT code", "known_error": "In our tests on 61 crystals, our DFT code and VASP agreed within 0.05 eV on a centre and 1 point on a share nine times in ten, but another choice of orbitals often changes a share by 10 to 60% of itself, and typically moves a centre by 0.1 eV, or by 0.3 for an early metal's d and 0.7 for a metal's p."}, "notes": ["Our DFT code projects the states on free atoms' orbitals, made orthogonal by Löwdin's method, and our own script averages over energy, so counts and shares are approximate.", "A shell's centre is the mean energy of the middle 80% of its filled states, over all its element's atoms, and its marks are the means around their 10% and 90% points. Its count includes its share of the bonds, so a formally empty shell has one too.", "Energies are from the Fermi level, and states are counted down to −12 eV, or −17 for Si 3p. A shell may have gaps between its marks, so its centre is a mean and needn't be a level. Weight in a distant band can pull a mark far out, and the centre too.", "Densities of states are of both spins, and are converged to about 5%, except beside narrow peaks and in dips. Those at the Fermi level are averaged over about 0.1 eV, so beside a steep edge they take in its tail.", "The rest of the states lies in shells that aren't named, such as most elements' outer s, or in no orbital, as between the atoms. Most metals' empty p shells aren't projected on, so their neighbours' counts and shares take in part of that weight.", "The empty d shell of Ca is projected on for the shares, and not for the counts.", "The d shell of Ca is wide enough to take in part of the neighbours' states, so its weight at the Fermi level can be too high."], "structure": {"cell": {"a": 4.175, "c": 24.953}, "sites": [["Ca", "3a", 0, 0, 0], ["Mg", "6c", 0, 0, 0.1333], ["Cu", "6c", 0, 0, 0.4189], ["Si", "6c", 0, 0, 0.2505]], "relaxed_in": "r²SCAN", "starting_structure": "a calculated one from the Alexandria database"}, "values": {"filled_shells": {"Cu 3d": {"electrons_per_atom": 9.8, "centre_eV": -3.59, "lower_mark_eV": -4.4, "upper_mark_eV": -2.6}, "Si 3p": {"electrons_per_atom": 4.2, "centre_eV": -2.96, "lower_mark_eV": -5.4, "upper_mark_eV": -1.0}}, "states_at_the_fermi_level_per_eV_per_atom": 0.21, "mean_states_per_eV_per_atom_in_ranges_from_the_fermi_level": {"−1.5 to 0 eV": 0.32, "−0.3 to 0 eV": 0.22, "0 to 0.3 eV": 0.2, "0 to 1.5 eV": 0.24}, "shares_at_the_fermi_level_percent": {"Si 3p": 32, "Ca 3d": 24, "Cu 3d": 9, "the rest": 35}, "states_at_the_fermi_level_per_eV_per_atom_of_its_element": {"Ca 3d": 0.34, "Cu 3d": 0.064, "Si 3p": 0.23}}, "ground_state": {"method": "r²SCAN", "program": "our DFT code", "energy_above_hull_meV_per_atom": 31, "magnetic_order": "none"}, "notes_on_the_results": {"notes": ["Within 1.5 eV of the Fermi level the density of states, per eV and atom and averaged over about 0.1 eV, is highest (0.67) at −1.40 eV. Within 1.5 eV of the Fermi level it is lowest (0.13) at −0.50 eV."]}, "run_times": {"this_property": ["Our DFT code, r²SCAN single point with density of states, 2 runs (7 atoms, 10×10×10 k-mesh, 18×18×18 k-mesh for the density of states): 17 s each on 16 vCPUs (AMD EPYC).", "Of these, the runs added for the analysis of the shells (methods run: r²SCAN) used 4.5 vCPU-minutes.", "Of these, the runs added for the analysis of the Fermi level (methods run: r²SCAN) used 4.5 vCPU-minutes.", "A calculation may also rest on runs that weren't added for it."]}}